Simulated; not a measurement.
{"formula": "MgNiPuO6", "space_group": "C2/c", "property": "magnetic ground state among collinear orders", "method": {"name": "r²SCAN+U (U = 2.4 eV on Ni)", "program": "dft", "known_error": "On oxides and halides with a U in our tests, it told rightly whether a magnet has a net moment or is an antiferromagnet in 158 of 184, missed measured ordered moments by 0.3 μB on average, and gave an order to 10 of 11 that really have none."}, "notes": ["The moments are spins alone, and a site's is that within a sphere whose radius is about 0.4 of its atom's shortest bond.", "A label such as O3 counts that element's sites, in the structure's order.", "The values with spin–orbit coupling rest on a further run, with no atom moved and the spins started along c. All the others leave it out. A small change in an actinide's spin doesn't show that the coupling matters little.", "A partly filled 5f shell has several states in r²SCAN, and a calculation can end in one that is up to 0.1 eV per atom above the lowest, with another gap and another ranking of the magnetic orders. An order of the 5f electrons can distort a crystal far more here than it really does: in our tests it strained a cubic one by 3.5%.", "The moments on plutonium are the spins alone, without the orbital moment, which opposes the spin and is usually as large or larger. The real moments on plutonium, and their order, may be quite different, or they may vanish.", "r²SCAN puts the filled 5f levels of plutonium too high and the empty ones too low, so the real gap may be much wider than r²SCAN's, as it was by 1.5 to 2 eV in our tests of three dioxides."], "caution": "Some of these results are doubtful; see the notes after them.", "structure": {"cell": {"a": 5.197, "b": 8.556, "c": 9.147, "beta": 91.81}, "sites": [["Mg", "4a", 0, 0, 0], ["Ni", "4e", 0, 0.326, 0.25], ["Pu", "4e", 0, 0.6652, 0.25], ["O", "8f", 0.1478, 0.4898, 0.3681], ["O", "8f", 0.1621, 0.1709, 0.3637], ["O", "8f", 0.1621, 0.1739, 0.871]], "relaxed_in": "r²SCAN+U (U = 2.4 eV on Ni)", "starting_structure": "a calculated one from the Alexandria database"}, "values": {"magnetic_order": "ferrimagnetic", "kind_of_order_is_decided_in_this_method": true, "net_moment_μB_per_formula_unit": 0.0, "site_moments_μB": {"Ni": 0.97, "Pu": -1.11, "O3": 0.13}, "with_spin_orbit": {"sizes_of_spin_moments_μB": {"Ni": 0.98, "Pu": 1.02}, "net_spin_moment_μB_per_formula_unit": 0.05}, "without_it_on_the_same_k_points": {"sizes_of_spin_moments_μB": {"Ni": 0.97, "Pu": 1.11}, "net_spin_moment_μB_per_formula_unit": 0.0}, "list_of_orders": [{"order": "the ground state's order (spins opposed in all of the Ni–Pu pairs at 2.92 Å, all at 4.57 Å and none of the Ni–Ni pairs at 5.42 Å)", "energy_meV_per_magnetic_atom": -1.5}, {"order": "spins opposed in half of the Ni–Pu pairs at 2.92 Å, half at 4.57 Å and none of the Ni–Ni pairs at 5.42 Å (1.2 μB on Ni)", "energy_meV_per_magnetic_atom": -0.5}, {"order": "parallel spins (1.2 μB on Ni)", "energy_meV_per_magnetic_atom": 0}]}, "ground_state": {"method": "r²SCAN+U", "program": "dft", "energy_above_hull_meV_per_atom": 90}, "notes_on_the_results": {"notes": ["By their coarse meshes of k-points, the list's energies can be several meV off.", "The crystal's relaxation began in space group P-31c with 18 atoms in the primitive cell, and didn't keep that symmetry.", "Spins are opposed in all of the Ni–Pu pairs at 2.90 Å and in all at 2.94 Å.", "This is the lowest state found from 19 collinear starts. The list's distances and energies, per Ni or Pu atom, are from rougher runs with fewer k-points, on the structure to which parallel spins first relaxed. With the two compared states relaxed and with the full k-points, this state lies 5.1 meV per Ni or Pu atom below parallel spins. The list leaves out further states, from +1.5 up.", "The starting structure's symmetry leaves electrons in a partly filled degenerate level, which this order's lower symmetry splits. Parallel spins weren't found with the same distortion, so the small difference between the two may hold more than a coupling of the spins.", "The electrons with a U may settle in several states, and this is the lowest that a search found in this cell."]}}